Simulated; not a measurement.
{"material": "amorphous SiO₂/largely crystalline HfO₂ with an oxide layer of Ce, at 10.9×10¹⁴ cations/cm²", "family": "thinner and thicker dipole layers between amorphous silica and largely crystalline hafnia", "design": {"dopant": "Ce", "codopant": null, "share": 50, "cations": 12}, "added_cations_1e14_per_cm2": {"Ce": 10.88}, "method": "Learned potentials made this structure. NEP89 quenched the two films, and PET-MAD relaxed them, and then, with every mass set to 25 u, melted the middle of the stack at 5000 K, held it at 3200 K for 4.5 ps, cooled it to 1400 K in 9 ps and then to 100 K, and relaxed it. r²SCAN at 500 eV (PAW, Γ point, dipole correction) then relaxed it for up to 12 steps, towards 0.12 eV/Å. Atoms tagged 0 stayed where the potentials put them, and those tagged 2 moved as one body. The undoped stacks' and crystalline oxides' values were calculated beforehand in the DFT code, with the same PAW files. A threshold shift is the vacuum step of a blank, which is the same stack with a layer of HfO₂, less this stack's. The blank's layer has as many cations as this one. What HSE06 adds to the blank is taken from a blank with eight. No cell was tested for whether bonds still join the silica to the hafnia.", "check_against_measurements": "At this dose the method failed its check. With La, Al and Y, mean shifts from the blank were 0.37 V off, where predicting no shift gives 0.29, though the three came out in the measured order. From the stack with no layer, which wasn't the check's zero, they were 0.20 V off. The measured values were interpolated or scaled from other doses, and the other elements and quantities are unchecked at this one. No measured shift was compared for Ce.", "limits": "There is no silicon channel, gate metal or fixed charge, and the layer was put at the interface by hand. The potentials have no explicit long-range electrostatics. PET-MAD's energies favour large dipoles more than r²SCAN's do, so it probably exaggerates differences between layers. The slab's free faces can set its gap. The melt's height is fixed by an assumed volume for each oxide, which the added thickness mostly repeats.", "note": "This is one small glass. Its step scatters from glass to glass by 0.6 to 1.2 V, depending on the layer, so only the mean of many is a prediction. A state's shares are as the DFT code divides it among the atoms, and another division would give other shares.", "zero_of_the_shifts": "The blank only adds HfO₂ to HfO₂, which should shift nothing, yet its vacuum step lies 0.41 ± 0.05 V from that of the stack with no layer, for an unknown cause. So the zero of these shifts is unsure by about that much, and those from the blank were mostly more negative than the measured ones.", "threshold_shift_of_all_cells_V": {"mean": -0.742, "standard_error": 0.063, "cells": 125, "mean_from_the_stack_with_no_layer": -0.341}, "r2SCAN": {"vacuum_step_hafnia_less_silica_eV": -1.005, "slab_gap_eV": 1.015, "highest_filled_state_shares": {"O": 0.93, "Si": 0.0, "Hf": 0.04, "Ce": 0.02}, "lowest_empty_state_shares": {"O": 0.03, "Si": 0.0, "Hf": 0.0, "Ce": 0.97}, "threshold_shift_V": -0.651, "largest_force_left_eV_per_angstrom": 0.115, "dopants": {"Ce": {"effective_coordination_number": 5.52, "oxygen_bond_angstrom": 2.25, "share_of_its_oxygens_on_Si": 0.25, "share_of_its_oxygens_on_Hf": 0.57}}, "Si_O_Si_bridges": 43, "oxygens_on_one_Si": 10, "O_O_bonds": 0}, "structure_from_the_learned_potentials": {"cell_angstrom": [10.5, 10.5, 31.0], "elements": "O O O O O O O O Si O Si O O O Si O Si O O Si O Si O O Si Si Si O O O Si O O O Si O Si O O O Si O O O O O O O O Si Si Si Si O Si O O O O Si O O Si O Si O Si O O O Si Si Hf O O Hf Hf O O O O Hf O O O O O Hf O Hf O O O O Hf O O Hf O Hf O Hf O O O O O O Hf O O O O Hf Hf Hf O Hf O O Hf O O O Hf O Hf O O O Hf Hf O O Hf O Hf O O O Hf O Hf O O O O Ce O O O O O O O O Ce O Ce O Ce Ce O O O O Ce Ce Ce O O Ce Ce O O Ce O Ce O O", "tags": "001010101101101100101000000111100101010101101000101000101111001110101011212122221212212111121121211212122211222212112122112122122122112111121211111111111111111111111111111111111111", "positions_angstrom": [[5.346, 7.885, 5.566], [6.791, 5.822, 5.967], [6.81, 0.021, 10.443], [0.037, 2.566, 6.782], [4.882, 4.415, 11.508], [3.437, 4.273, 8.201], [7.268, 4.864, 10.011], [1.665, 0.792, 5.814], [2.405, 8.247, 10.255], [8.672, 1.829, 10.244], [1.586, 2.216, 6.576], [6.359, 2.61, 11.263], [10.382, 9.043, 12.083], [2.336, 8.826, 7.313], [8.077, 0.473, 9.56], [1.66, 3.44, 9.954], [7.77, 0.373, 6.415], [4.191, 5.452, 5.943], [10.127, 3.366, 11.82], [1.474, 7.513, 7.789], [4.844, 9.682, 12.036], [8.383, 5.905, 6.236], [7.542, 0.557, 8.011], [5.347, 9.317, 7.763], [9.937, 8.491, 6.026], [5.214, 8.133, 8.877], [2.143, 9.734, 5.952], [7.31, 4.753, 12.648], [1.546, 9.603, 10.145], [3.84, 8.448, 9.63], [0.124, 9.999, 10.789], [5.153, 6.782, 7.962], [8.458, 3.424, 8.102], [1.872, 3.74, 14.677], [2.932, 2.97, 9.016], [6.131, 3.992, 17.432], [5.375, 6.476, 6.365], [7.225, 8.238, 15.806], [8.534, 5.994, 7.862], [1.287, 5.33, 11.679], [9.028, 3.075, 6.604], [7.274, 8.925, 12.534], [9.938, 4.918, 9.76], [8.937, 9.77, 6.116], [5.725, 8.078, 18.199], [9.098, 7.178, 5.49], [3.725, 9.862, 5.511], [1.899, 6.135, 7.009], [9.355, 9.925, 9.763], [8.52, 4.809, 8.972], [6.264, 9.268, 11.319], [2.922, 4.879, 6.77], [5.168, 9.394, 6.134], [10.449, 7.977, 7.481], [7.189, 4.48, 14.27], [0.84, 8.941, 5.247], [6.23, 8.09, 10.14], [0.339, 0.978, 11.367], [7.671, 6.01, 17.313], [1.904, 6.457, 12.613], [6.382, 10.398, 5.701], [2.355, 1.893, 7.963], [0.473, 8.756, 13.556], [4.04, 2.307, 9.966], [9.506, 1.878, 11.666], [8.192, 1.866, 5.907], [4.729, 2.729, 11.365], [2.261, 3.598, 5.979], [1.634, 7.153, 9.342], [8.988, 4.465, 5.752], [0.512, 4.244, 10.773], [6.561, 4.253, 11.331], [4.023, 2.485, 25.327], [7.141, 7.81, 22.076], [2.734, 4.238, 25.697], [2.771, 6.118, 21.612], [1.357, 4.237, 24.228], [0.235, 9.488, 23.931], [8.015, 5.981, 23.737], [8.009, 9.482, 23.736], [1.858, 0.689, 22.07], [4.019, 9.485, 25.328], [6.846, 5.392, 19.847], [5.488, 5.986, 23.93], [5.174, 7.736, 25.749], [6.726, 4.15, 22.097], [2.761, 9.486, 23.745], [5.391, 3.961, 20.228], [1.517, 3.501, 17.68], [7.962, 4.262, 18.392], [9.23, 8.439, 17.641], [7.979, 7.734, 25.689], [1.884, 9.448, 19.911], [1.609, 8.246, 17.444], [1.356, 7.738, 24.229], [1.553, 7.767, 22.136], [2.728, 0.736, 25.699], [2.968, 9.252, 21.588], [7.964, 0.244, 16.321], [4.025, 5.985, 25.325], [6.863, 0.716, 21.94], [6.608, 4.237, 24.222], [4.355, 10.075, 20.289], [10.42, 7.738, 25.753], [5.175, 4.236, 25.75], [2.731, 7.738, 25.701], [4.786, 2.116, 21.278], [1.636, 6.072, 19.942], [9.268, 9.485, 25.32], [2.765, 5.989, 23.744], [0.237, 2.488, 23.931], [5.484, 9.488, 23.933], [1.555, 4.199, 22.097], [9.27, 2.487, 25.321], [5.803, 0.866, 19.978], [0.412, 0.692, 20.433], [5.171, 0.737, 25.752], [2.939, 2.595, 21.72], [7.978, 0.738, 25.685], [10.418, 0.737, 25.749], [3.5, 3.527, 17.674], [9.427, 0.853, 21.924], [7.981, 4.239, 25.698], [3.99, 7.899, 16.228], [6.601, 0.738, 24.22], [8.012, 2.495, 23.737], [8.158, 9.598, 21.582], [0.24, 5.989, 23.936], [10.422, 4.235, 25.751], [9.799, 8.973, 14.672], [1.354, 0.737, 24.227], [9.269, 5.985, 25.323], [7.387, 9.934, 19.723], [4.027, 7.58, 21.374], [6.604, 7.737, 24.219], [5.625, 0.246, 14.719], [7.308, 9.284, 17.699], [4.671, 2.38, 18.86], [9.274, 6.865, 20.538], [2.763, 2.484, 23.746], [7.853, 5.929, 21.553], [5.485, 2.488, 23.932], [8.312, 2.552, 21.576], [8.524, 2.923, 17.031], [1.865, 2.299, 20.086], [1.814, 9.449, 14.142], [4.208, 2.588, 15.955], [7.792, 10.199, 14.183], [8.641, 4.908, 14.859], [3.04, 6.04, 13.659], [8.71, 1.248, 12.911], [0.128, 0.398, 18.426], [9.922, 9.369, 20.637], [7.119, 2.678, 19.837], [5.763, 0.237, 17.89], [5.922, 5.344, 14.853], [5.519, 6.262, 17.064], [2.752, 0.153, 16.843], [3.834, 4.01, 14.327], [9.8, 5.02, 18.477], [2.226, 6.912, 15.795], [6.406, 2.008, 16.512], [2.482, 7.698, 11.753], [9.724, 2.373, 19.995], [3.573, 5.182, 16.331], [3.971, 4.465, 21.536], [3.888, 0.04, 13.757], [8.923, 6.944, 15.848], [0.052, 3.555, 16.022], [6.766, 2.934, 14.562], [3.996, 2.131, 12.67], [3.66, 9.393, 18.069], [0.458, 10.305, 16.587], [4.206, 5.002, 18.875], [9.233, 4.358, 21.51], [0.502, 4.133, 19.951], [0.146, 1.545, 15.495], [0.213, 7.782, 19.406], [0.368, 5.94, 16.144], [0.739, 7.124, 13.584]]}, "structure_after_r2SCAN": {"cell_angstrom": [10.5, 10.5, 31.0], "elements": "O O O O O O O O Si O Si O O O Si O Si O O Si O Si O O Si Si Si O O O Si O O O Si O Si O O O Si O O O O O O O O Si Si Si Si O Si O O O O Si O O Si O Si O Si O O O Si Si Hf O O Hf Hf O O O O Hf O O O O O Hf O Hf O O O O Hf O O Hf O Hf O Hf O O O O O O Hf O O O O Hf Hf Hf O Hf O O Hf O O O Hf O Hf O O O Hf Hf O O Hf O Hf O O O Hf O Hf O O O O Ce O O O O O O O O Ce O Ce O Ce Ce O O O O Ce Ce Ce O O Ce Ce O O Ce O Ce O O", "tags": "001010101101101100101000000111100101010101101000101000101111001110101011212122221212212111121121211212122211222212112122112122122122112111121211111111111111111111111111111111111111", "positions_angstrom": [[5.346, 7.885, 5.566], [6.791, 5.822, 5.967], [6.807, 0.02, 10.463], [0.037, 2.566, 6.782], [4.946, 4.451, 11.556], [3.437, 4.273, 8.201], [7.201, 4.902, 9.899], [1.665, 0.792, 5.814], [2.408, 8.292, 10.192], [8.682, 1.825, 10.238], [1.586, 2.216, 6.576], [6.438, 2.684, 11.232], [10.449, 9.042, 12.011], [2.336, 8.826, 7.313], [8.066, 0.474, 9.561], [1.643, 3.426, 9.93], [7.77, 0.373, 6.415], [4.191, 5.452, 5.943], [10.159, 3.359, 11.824], [1.474, 7.513, 7.789], [4.977, 9.669, 12.208], [8.383, 5.905, 6.236], [7.542, 0.557, 8.011], [5.347, 9.317, 7.763], [9.937, 8.491, 6.026], [5.214, 8.133, 8.877], [2.143, 9.734, 5.952], [7.487, 4.972, 12.455], [1.535, 9.632, 10.026], [3.85, 8.514, 9.622], [0.133, 10.013, 10.711], [5.153, 6.782, 7.962], [8.458, 3.424, 8.102], [2.187, 3.978, 14.584], [2.932, 2.97, 9.016], [6.437, 4.127, 17.186], [5.375, 6.476, 6.365], [7.532, 8.315, 15.747], [8.534, 5.994, 7.862], [1.366, 5.313, 11.642], [9.028, 3.075, 6.604], [7.424, 8.801, 12.418], [9.918, 4.923, 9.794], [8.937, 9.77, 6.116], [6.042, 8.357, 18.052], [9.098, 7.178, 5.49], [3.725, 9.862, 5.511], [1.899, 6.135, 7.009], [9.338, 9.919, 9.735], [8.52, 4.809, 8.972], [6.299, 9.236, 11.333], [2.922, 4.879, 6.77], [5.168, 9.394, 6.134], [10.449, 7.977, 7.481], [7.462, 4.777, 14.09], [0.84, 8.941, 5.247], [6.222, 8.081, 10.139], [0.36, 0.98, 11.312], [8.055, 6.115, 17.194], [2.013, 6.458, 12.526], [6.382, 10.398, 5.701], [2.355, 1.893, 7.963], [0.646, 8.734, 13.423], [4.061, 2.359, 9.988], [9.534, 1.874, 11.647], [8.192, 1.866, 5.907], [4.809, 2.756, 11.361], [2.261, 3.598, 5.979], [1.659, 7.149, 9.333], [8.988, 4.465, 5.752], [0.525, 4.24, 10.765], [6.617, 4.33, 11.282], [4.51, 2.701, 25.11], [7.765, 7.986, 21.786], [3.221, 4.454, 25.48], [3.25, 6.338, 21.386], [1.844, 4.453, 24.01], [0.722, 9.703, 23.714], [8.502, 6.196, 23.52], [8.496, 9.698, 23.519], [2.318, 0.884, 21.839], [4.506, 9.701, 25.111], [7.381, 5.522, 19.651], [5.975, 6.202, 23.713], [5.66, 7.951, 25.532], [7.204, 4.371, 21.878], [3.248, 9.701, 23.528], [5.856, 4.194, 20.132], [2.047, 3.717, 17.552], [8.281, 4.275, 18.136], [9.624, 8.618, 17.51], [8.466, 7.95, 25.472], [2.376, 9.65, 19.67], [2.037, 8.521, 17.212], [1.843, 7.954, 24.012], [2.018, 7.982, 21.879], [3.215, 0.951, 25.482], [3.437, 9.466, 21.388], [8.348, 0.315, 16.119], [4.512, 6.201, 25.108], [7.318, 0.942, 21.737], [7.095, 4.452, 24.005], [4.783, 10.267, 20.043], [10.907, 7.954, 25.536], [5.662, 4.452, 25.533], [3.218, 7.954, 25.484], [5.214, 2.315, 21.134], [2.165, 6.275, 19.661], [9.755, 9.701, 25.103], [3.252, 6.205, 23.527], [0.724, 2.703, 23.714], [5.971, 9.703, 23.715], [2.015, 4.458, 21.865], [9.757, 2.702, 25.104], [6.202, 1.096, 19.8], [0.846, 0.94, 20.213], [5.658, 0.952, 25.535], [3.354, 2.818, 21.51], [8.465, 0.954, 25.468], [10.905, 0.952, 25.532], [4.02, 3.81, 17.547], [9.899, 1.036, 21.729], [8.468, 4.454, 25.481], [4.415, 8.139, 16.021], [7.088, 0.953, 24.003], [8.498, 2.71, 23.52], [8.615, 9.828, 21.379], [0.727, 6.204, 23.719], [10.909, 4.45, 25.534], [10.036, 9.019, 14.585], [1.841, 0.953, 24.01], [9.756, 6.2, 25.106], [7.82, 10.184, 19.519], [4.518, 7.806, 21.222], [7.091, 7.953, 24.002], [5.97, 0.413, 14.653], [7.713, 9.486, 17.563], [5.022, 2.59, 18.753], [9.948, 6.671, 20.133], [3.25, 2.699, 23.528], [8.43, 6.087, 21.306], [5.972, 2.703, 23.715], [8.75, 2.706, 21.382], [8.761, 2.956, 16.71], [2.209, 2.554, 19.922], [1.996, 9.41, 14.006], [4.524, 2.762, 15.808], [7.951, 10.033, 14.061], [8.948, 5.087, 14.67], [3.265, 6.158, 13.478], [8.77, 1.23, 12.902], [0.659, 0.553, 18.217], [10.35, 9.518, 20.433], [7.518, 2.85, 19.631], [6.126, 0.457, 17.701], [6.303, 5.749, 14.704], [5.934, 6.5, 16.86], [3.299, 0.194, 16.114], [4.2, 4.173, 14.188], [10.185, 4.801, 17.996], [2.63, 7.117, 15.584], [6.755, 2.143, 16.173], [2.46, 7.764, 11.693], [10.106, 2.563, 19.783], [3.986, 5.434, 16.161], [4.434, 4.678, 21.407], [4.04, 0.162, 13.975], [9.335, 7.026, 15.798], [0.508, 3.729, 16.012], [6.826, 3.289, 14.305], [4.143, 2.174, 12.706], [4.132, 9.63, 17.801], [0.75, 10.412, 16.324], [4.738, 5.29, 18.746], [9.733, 4.468, 21.448], [0.845, 4.427, 19.8], [0.667, 1.692, 15.366], [0.784, 8.041, 19.215], [0.817, 6.177, 16.103], [0.857, 7.101, 13.529]]}, "run_times": ["melt and quench of 2 cells with the learned potential PET-MAD, 64 runs (180 atoms): 2,544 to 5,465 s each on 4 vCPUs (AMD EPYC, Intel Xeon).", "r²SCAN relaxation, 127 runs (180 atoms): 558 to 12,392 s each on 16 vCPUs (AMD EPYC, Intel Xeon).", "HSE06 single point, 4 runs (180 atoms): 775 to 987 s each on 16 vCPUs (AMD EPYC, Intel Xeon)."]}